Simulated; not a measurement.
{"formula": "CaPd2Ga5", "space_group": "Immm", "property": "electric field gradients and quadrupole couplings", "method": {"name": "r²SCAN", "program": "our DFT code", "known_error": "In our tests on 74 crystals, 83 quadrupole couplings of various elements lay typically 10% from the measured ones, and within 25% four times in five, though small ones can be far off."}, "notes": ["The gradients are for atoms at rest. Vzz is the tensor's principal value of largest size. A coupling is the size of eQVzz/h, for the isotope's tabulated quadrupole moment Q (Stone, IAEA, INDC(NDS)-0833, 2021). A site's number counts its element's sites in the structure's order.", "The gradient at Pd is what is left of large parts that cancel. In our repeats of gradients over 0.3 × 10²¹ V/m² that passed our other checks, our DFT code's and VASP's sizes differed by over a quarter at 3 of 36 sites of Pd and 12 of 55 of Pt."], "caution": "Some of these results are doubtful; see the notes after them.", "structure": {"cell": {"a": 3.995, "b": 7.236, "c": 9.976}, "sites": [["Ca", "2a", 0, 0, 0], ["Pd", "4j", 0.5, 0, 0.2562], ["Ga", "2d", 0.5, 0, 0.5], ["Ga", "8l", 0, 0.1933, 0.3583]], "relaxed_in": "r²SCAN", "starting_structure": "a calculated one from the Alexandria database"}, "values": {"sites": {"Ca": {"Vzz_1e21_V_per_m2": 2.44, "asymmetry": 0.03, "isotope": "43Ca", "quadrupole_coupling_size_MHz": 2.41, "highest_NQR_line_MHz": 0.516}, "Pd": {"Vzz_1e21_V_per_m2": -2.46, "asymmetry": 0.69, "isotope": "105Pd", "quadrupole_coupling_size_MHz": 39.3, "highest_NQR_line_MHz": 10.9}, "Ga1": {"Vzz_1e21_V_per_m2": -9.92, "asymmetry": 0.28, "Vzz_axis": "along c (towards a neighbouring Pd)", "isotope": "69Ga", "quadrupole_coupling_size_MHz": 41.0, "highest_NQR_line_MHz": 20.8}, "Ga2": {"Vzz_1e21_V_per_m2": -4.79, "asymmetry": 0.17, "Vzz_axis": "along b", "isotope": "69Ga", "quadrupole_coupling_size_MHz": 19.8, "highest_NQR_line_MHz": 9.96}}}, "ground_state": {"method": "r²SCAN", "program": "our DFT code", "energy_above_hull_meV_per_atom": 49, "magnetic_order": "none"}, "notes_on_the_results": {"notes": ["By Löwdin's projections, Ga1's p orbital along the axis of Vzz holds 0.82 electrons, and the two across it 0.66 each on average; Ga2's p orbital along the axis of Vzz holds 0.78 electrons, and the two across it 0.68 each on average. These counts move charge from anions to cations, so they compare only between sites with like neighbours, and to about 0.03 electron. In our tests an imbalance of under 0.2 electron followed the gradient poorly.", "At Ca and Pd, a coarser mesh of k-points may change the gradient by up to a quarter, or by 0.04 × 10²¹ V/m² where it is small."]}, "run_times": {"this_property": ["Our DFT code, r²SCAN single point with electric field gradients, 2 runs (8 atoms): 13 s (1,536 k-points) and 23 s (3,600 k-points) on 16 vCPUs (AMD EPYC).", "Our DFT code, r²SCAN single point (8 atoms, 640 k-points): 31 s on 4 vCPUs (AMD EPYC).", "Together these used 12 vCPU-minutes."]}}